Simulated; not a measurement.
{"step": "Ta(NH3)Br5* → Ta(HBr)(NH2)Br4*", "face": "ε-TaN(10-11)", "about": "Part of a network of reactions for the thermal atomic layer deposition of TaN on itself. The slab was cut from the crystal at rev-vdW-DF2's lattice (a = 5.210, c = 2.913 Å), and is 9.2 Å thick, with its lowest 58% of atoms held and N outermost. In rev-vdW-DF2 it had the lowest surface energy of 12 endings with the film's own formula, of 4 low-index faces that aren't polar, each in its smallest cell. In rev-vdW-DF2's tests of this slab with Cl, CO and an adatom, a finer k-mesh than the energies' moved an energy of adsorption by up to 0.02 eV (0.7%), a wider cell (where the site was the same) by 0.006 eV (0.3%), and more held layers by 0.03 eV (1.1%), where the percentages are of those energies' mean size. Vibrations are taken on a rigid slab, so by the reduced mass the stretch of a bond to one of its N, other than H's, can be a quarter or more too low. The film is taken to be this form of the crystal, though it may grow in another, or be amorphous.", "method": "Plane-wave PAW DFT in our DFT code. rev-vdW-DF2 made the structures and vibrations, from starts that learned potentials proposed, and r²SCAN+rVV10, optB88-vdW and RPBE are single points on those structures. optB88-vdW is close kin to rev-vdW-DF2, so their agreement shows little, and RPBE has no dispersion, so it binds large fragments too weakly. A star marks what is adsorbed. Each fragment is alone in its cell on a clean face, where a film that grows is crowded and rough. Energies are electronic, with no zero-point energy unless they say so. The slab is Ta48N48, with its lowest 56 atoms held, in a cell of 1.12 nm² by 27.5 Å, with a dipole correction. Its k-mesh is 2×2 shifted for structures and 3×3 shifted for energies, which are extrapolated from a Gaussian smearing of 0.2 eV. Each energy had a search for lower electronic states. rev-vdW-DF2's also tested for a magnet, and the other methods have spin only where it found one. Wavenumbers are with the slab held still, so by the reduced mass the stretch of a bond to one of its atoms is too low, by up to about half where that atom is much the lighter. Reactants and products are each at their lowest found, and apart, from runs that aren't among those timed here. Atoms count as bonded within 1.22 times the sum of their covalent radii plus 0.1 Å, and hollows of different stacking aren't told apart.", "search": "The learned potential PET-MAD began 36 scans and 80 guesses with the bonds half made, and refined the lowest, which it also tried at 24 other places. Another learned potential climbed from 32 copies of the lowest tops. DFT tried 1 of the lowest paths, and a lower one may exist. Moves between sites and conformers are taken to be faster than the step. One calculator jumped between all these structures, which is the likely cause of any warning on its trajectory's energy.", "known_errors": ["Against 15 barriers of small molecules on Ru, Rh, Ir and NiAl, derived from measurements (three are those of functionals that match molecular beams, one of them RPBE), the mean absolute error was 0.41 eV (46% of the mean size) in rev-vdW-DF2, 0.50 (55%) in r²SCAN+rVV10, 0.35 (39%) in optB88-vdW and 0.16 (18%) in RPBE. On average rev-vdW-DF2 put the 7 from the gas 0.56 eV (77%) too low, the 5 splittings on the surface 0.29 eV (31%) too low and the 3 recombinations 0.28 eV (22%) too high. In rev-vdW-DF2, 29 differences between them of over 0.2 eV (0.87 on average) were 58% off, and 86% had the right sign. So rev-vdW-DF2 missed our pass mark (0.2 eV and 25%, with differences under 50% off and 85% right in sign). RPBE met it. Trends between faces are barely tested. No measured case had a halogen, a precursor or a large ligand, or was on Mo or a silicide.", "In all 26 whole reactions that were checked against tabulated enthalpies (of metal halides, carbonyls and RuO₄), all four methods put the way from the gaseous precursor to the film too far uphill, by a mean 1.6 to 1.9 eV a molecule (47% to 57% of the mean size). Their spread doesn't show this error, and how it's shared among the steps is unknown.", "A random 162 steps were searched again on PET-MAD alone, about three times as hard and from another seed. In rev-vdW-DF2 its top was over 0.1 eV lower (about 14% of a typical barrier) in 24, and that much higher in 11. Only 10 of the lower ones were converged saddles that lead to the products, and those were at most 0.5 eV lower.", "As a test of the program alone, VASP made r²SCAN+rVV10 single points on the same structures for 1099 steps of smaller fragments without spin. Its barriers differed from our DFT code's by a mean 0.004 eV (0.6% of their mean size), and by at most 0.03."], "outcome": "On the lowest proposed path DFT couldn't converge this step's saddle, so the barrier is only an estimate, which may be too high or too low. The top is no stationary point: DFT relaxed it with its reacting coordinates held where PET-MAD's path was highest, and with springs on any other bond within the adsorbate that was about to part. ", "reaction_energy_eV": {"rev-vdW-DF2": 0.84, "r²SCAN+rVV10": 0.87, "optB88-vdW": 0.92, "RPBE": 1.3, "range": "0.46 eV, 47% of their mean size (0.08 eV without RPBE)", "signs": "agree"}, "in_rev-vdW-DF2": {"apart": {"Ta(NH3)Br5*": "Ta to 1 Ta; Br to 1 Ta; Br to 2 Ta", "Ta(HBr)(NH2)Br4*": "Ta to 4 Ta; Br to 1 Ta (×3); N to 2 Ta"}, "at_the_top": {"bonds_to_the_slab_Å": {"Ta1–Ta(s)": [3.22], "Br3–Ta(s)": [2.64, 3.22], "Br5–Ta(s)": [2.7, 2.84]}, "own_bonds_Å": {"Ta1–Br2": 2.51, "Ta1–Br3": 2.69, "Ta1–Br4": 2.51, "Ta1–Br5": 2.88, "Ta1–Br6": 2.55, "Ta1–N7": 2.25}, "bader_charge_e": -0.9, "bader_charges_e": {"Ta1": 1.73, "Br2": -0.52, "Br3": -0.58, "Br4": -0.53, "Br5": -0.58, "Br6": -0.54, "N7": -1.06}, "work_function_eV": {"clean": 4.28, "with_it": 3.97}, "d_band_centre_of_the_bonded_atoms_when_clean_eV": 0.9, "largest_move_of_a_slab_atom_Å": 0.12, "wavenumbers_cm-1": "8i 23 32 42 50 63 77 82 83 99 104 113 131 150 163 166 187 203 221 243 302 412 699 807 1246 1569 1604 3034 3375 3445"}}, "notes": ["In rev-vdW-DF2, r²SCAN+rVV10, optB88-vdW, RPBE the top lies below the reactants or the products, so the barrier is only the rise to the higher of those."], "run_times": ["a search for a fragment's poses with the learned potential PET-MAD (106 atoms): 769 s on 16 vCPUs (Intel Xeon).", "a search for a step's saddles with the learned potential PET-MAD (106 atoms): 4,723 s on 16 vCPUs (AMD EPYC).", "rev-vdW-DF2 search for a saddle and its ends in our DFT code, with the learned potential PET-MAD choosing the steps (106 atoms): 3,201 s on 16 vCPUs (AMD EPYC).", "rev-vdW-DF2 relaxation of a slab in our DFT code (96 atoms): 72 s on 16 vCPUs (AMD EPYC).", "rev-vdW-DF2 single point on a slab in our DFT code, with a search for lower electronic states, 3 runs (96 to 106 atoms): 88 to 885 s each on 16 vCPUs (AMD EPYC, Intel Xeon).", "r²SCAN+rVV10 single point on a slab in our DFT code, with a search for lower electronic states, 2 runs (96 to 106 atoms): 280 to 482 s each on 16 vCPUs (AMD EPYC, Intel Xeon).", "optB88-vdW single point on a slab in our DFT code, with a search for lower electronic states, 2 runs (96 to 106 atoms): 127 to 158 s each on 16 vCPUs (AMD EPYC, Intel Xeon).", "RPBE single point on a slab in our DFT code, with a search for lower electronic states, 2 runs (96 to 106 atoms): 103 to 180 s each on 16 vCPUs (Intel Xeon).", "searches for saddles and their ends with a learned potential, and not DFT (106 atoms): 36 s on one shared H100.", "rev-vdW-DF2 force constants of an adsorbate by finite differences in our DFT code, 2 runs (106 atoms): 655 to 880 s each on 16 vCPUs (AMD EPYC, Intel Xeon)."]}